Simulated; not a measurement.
{"formula": "Ca5PdIn4", "space_group": "P4/mmm", "property": "optical response and colour of a metal", "method": {"name": "r²SCAN", "program": "dft", "known_error": "In our tests on 21 metals, its reflectance near 633 nm missed the measured one by 4 percentage points in the median, but by 19 to 28 in copper, TiN and AuAl₂, and in an earlier test by 38 in VN."}, "notes": ["The spectrum is that of independent particles, without local fields or spin–orbit coupling. The free electrons' damping isn't calculated, but taken as 0.1 eV. The transitions between bands are smeared by 0.1 eV, and their lifetimes, which would smooth peaks and dips, are left out.", "A reflectance is a flat surface's at normal incidence, and the colour is that of its mirror reflection in daylight. They and ε are means over polarisations. The film is free-standing and has that mean ε, and the sunlight is AM1.5G. The sphere is far smaller than the wavelength, and a value for a range is a mean over photon energy.", "The lowest plasmon is taken as the first energy at which ε₁ rises through zero with an ε₂ under 2, or under 5 if that zero is sharp. The strongest peak of energy loss can lie far higher. Over 8 eV ε₁ often grazes zero, so the plasmon can be many eV wide, and another zero could have counted. Its energy hasn't been tested against measurement."], "values": {"unscreened_plasma_energy_of_free_electrons_eV": 5.76, "least_unscreened_plasma_energy_over_polarisations_eV": 5.39, "polarisation_of_plasmon_and_onset": "none, as they are those of the mean ε", "lowest_plasmon_eV": 10.64, "interband_onset_eV": null, "reflectance_percent": {"450 nm": 52, "550 nm": 57, "633 nm": 70, "650 nm": 70}, "permittivity_at_633_nm": {"ε1": -11, "ε2": 9.6}, "interband_ε2": {"0.5 eV": 26, "0.75 eV": 16, "1 eV": 14, "1.25 eV": 15, "1.5 eV": 17, "2 eV": 8.4, "3 eV": 7.2, "5 eV": 4.8}, "plasmonic_quality_−ε1/ε2_at_633_nm": 1.1, "colour_CIELAB": {"L*": 82, "a*": 6, "b*": 8, "C*": 9}, "sunlight_absorbed_by_an_opaque_piece_percent": 32, "daylight_through_a_10_nm_film_percent": 42, "width_of_hyperbolic_range_eV": 0.0, "absorption_of_a_small_sphere_in_water_um2_per_um3": {"400 to 700 nm": 29, "700 to 1350 nm": 5.7}, "mean_interband_ε2_from_800_to_2500_nm": 17}, "structure": {"cell": {"a": 3.733, "c": 19.236}, "sites": [["Ca", "1a", 0, 0, 0], ["Ca", "2g", 0, 0, 0.2079], ["Ca", "2g", 0, 0, 0.4137], ["Pd", "1d", 0.5, 0.5, 0.5], ["In", "2h", 0.5, 0.5, 0.1046], ["In", "2h", 0.5, 0.5, 0.3108]], "relaxed_in": "r²SCAN", "starting_structure": "a calculated one from the Alexandria database"}, "ground_state": {"method": "r²SCAN", "program": "dft", "energy_above_hull_meV_per_atom": 40, "magnetic_order": "none"}, "notes_on_the_results": {"notes": ["The free electrons' plasma energy is 5.76 eV (5.9 across c and 5.4 along c). With the transitions between bands, the lowest plasmon lies at 10.64 eV, where the mean ε₁ rises through zero and ε₂, with the free electrons' part, is 0.42.", "The mean ε₂ of the transitions between bands is already over 1 at 0.3 eV, the lowest energy that is looked at, so no onset is given. A clear window, in which it stays under 1 just above the plasmon, is looked for only where the plasmon lies under 5 eV.", "At 633 nm, depending on the polarisation, it reflects 72% across c and 65% along c, a contrast of 7 points.", "The absorption of a small sphere of it in water has no strong, clear peak between 0.5 and 5 eV, but rises to 96 μm² per μm³ by 5 eV. The sphere's plasmon needs ε₁ near −3.5 and a small ε₂."]}, "run_times": {"this_property": ["r²SCAN single point with independent-particle optics (10 atoms, 256 k-points, 128-point k-mesh for the optics, 167 bands, k·p interpolation between the k-points): 2.2 min on 4 vCPUs (AMD EPYC)."]}}